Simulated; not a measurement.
{"formula": "B6As", "space_group": "R-3m", "property": "point defect", "of": {"defect": "Ge on As's site"}, "method": {"name": "HSE06 supercell at one k-point, with the atoms held where r²SCAN left them after a search in PBEsol, and corrected for its size", "program": "VASP 6.6.1, with our DFT code for the band gap and the permittivities, our DFT code for the step to the valence-band top, and pydefect 0.10.1 for the correction", "known_error": "Only two deep acceptors' levels were checked, which were 0.06 and 0.13 eV deeper than measured. Any check of this hybrid's levels against measurement, here or in the notes, used r²SCAN's step from the supercell's highest filled level to the valence-band top. None was repeated with the hybrid's own step, which is used here. That step is calculated in our DFT code, and is taken to be the same in VASP."}, "notes": ["Charges from +1 to −1 were calculated, in a supercell of 112 atoms whose images lie 10.6 Å apart. There, at one mean-value k-point, away from Γ, VASP relaxed six defect structures with PBEsol, and then, with r²SCAN, the best at each charge that the defect held. A relaxation stops, often at its first step in the second functional, once it is predicted to gain under 4 meV more in the first or 8 meV in the second, and that gain is counted. One that runs out of steps may have up to 50 meV left. The size correction (after Kumagai and Oba) uses a static permittivity of 7.5 to 8.2 by axis.", "Only the nearest neighbours are listed, so longer bonds may be left out.", "The remaining notes are on the crystal's structure and ground state.", "The gap in r²SCAN is typically 20 to 30% too narrow, by our tests."], "caution": "Some of these results are doubtful; see the notes after them.", "structure": {"cell": {"a": 6.132, "c": 11.896}, "sites": [["B", "18h", 0.1033, 0.8967, 0.3816], ["B", "18h", 0.1503, 0.8497, 0.5279], ["As", "6c", 0, 0, 0.1004]], "relaxed_in": "r²SCAN", "starting_structure": "a calculated one from the Materials Project"}, "values": {"host_band_gap_eV": 3.4, "stable_charges": [0, -1], "transition_levels": [{"charges": "0/-1", "above_valence_band_eV": 0.62, "below_conduction_band_eV": 2.79}]}, "ground_state": {"method": "r²SCAN", "program": "our DFT code", "energy_above_hull_meV_per_atom": 0, "magnetic_order": "none"}, "notes_on_the_results": {"notes": ["VASP then ran HSE06 on three of the defect's structures and on the perfect cell, with the atoms held. Those are the states that were stable in r²SCAN or might become so, and the hybrid hasn't tested any other charge. The valence-band top is the perfect cell's highest level, moved by HSE06's own step from its k-point to the true top, and the gap of 3.4 eV is HSE06's by our DFT code. The step from the perfect cell's highest filled level to the valence-band top is 0.37 eV, by two HSE06 runs in our DFT code on r²SCAN's structures: the perfect supercell at its one k-point, and the crystal's own cell on a k-mesh. Having only one k-point shifts that level, usually downwards through the exact exchange, and counting the step from it cancels that error.", "As the Fermi level rises through the gap, the defect's charge goes from 0 to −1. (0/−1) lies 0.62 eV above the valence-band top and 2.79 eV below the conduction-band bottom. No positive state was found to be stable in the gap (though the crossing (+1/0) lies only 0.13 eV inside the valence band).", "Counting from the valence-band top, the study from r²SCAN's energies, in the same gap, has (0/−1) at 0.83 eV. Not all of that study's levels are settled.", "At a charge of −1, it has 3 B at 1.99 Å and 1 As at 2.38 Å, where As had 3 B at 2.00 Å and 1 As at 2.39 Å. At a charge of 0, with one unpaired electron and 54% of the atoms' spin on one Ge and two B, it has 3 B at 1.97 to 2.06 Å and 1 As at 2.37 Å, where As had 3 B at 2.00 Å and 1 As at 2.39 Å.", "HSE06 often makes so wide a gap too narrow, by a few tenths of an eV or, in the widest, by over 2 eV, so levels may lie further from one edge or both than is given, and one just inside the true gap may be missed."]}, "run_times": {"this_property": ["Our DFT code, r²SCAN single point (14 atoms, 80 k-points): 4 s on 4 vCPUs (AMD EPYC 9R14).", "Our DFT code, HSE06 single point with band energies (14 atoms, 80 k-points, bands at 5 k-points): 41 s on 16 vCPUs (AMD EPYC).", "Our DFT code, r²SCAN single point with band energies (14 atoms, 175 k-points, bands at 4 k-points): 8 s on 4 vCPUs (AMD EPYC).", "Our DFT code, r²SCAN DFPT Γ-point phonons, permittivity and Born charges with their ground state (14 atoms, 5×5×5 k-mesh, further k-points of its own for the field's response): 18 s on 16 vCPUs (AMD EPYC).", "pydefect, finite-size charge corrections, 8 runs: 2 to 3 s each on 4 vCPUs, summing to 18 s.", "Our DFT code, HSE06 single point of the perfect supercell for the step to the valence-band top (112 atoms, 1 k-point): 41 s on 16 vCPUs (Intel Xeon).", "Our DFT code, HSE06 single point with band edges for the step to the valence-band top (14 atoms, 125 k-points): 31 s on 16 vCPUs (Intel Xeon).", "Its runs, timed or not, include those on the perfect crystal, and the semilocal search for the defect's structures."]}}